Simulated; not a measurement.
{"formula": "MgPd6As2", "space_group": "C2/m", "property": "plasma frequency and Fermi velocity", "method": {"name": "r²SCAN", "program": "The DFT code and BoltzTraP2 26.3.1", "known_error": "In our tests on 28 metals, its plasma frequencies missed the measured ones by 13% in the median and were mostly too high, most of all in the magnets Fe and FeSn, at 1.7 and 2.6 times the measured."}, "notes": ["BoltzTraP2 interpolated the bands from 1152 irreducible k-points. The sums over the Fermi surface are at 300 K, without spin–orbit coupling. The plasma frequency is Drude's, unscreened. All electrons are taken to have one mean free path λ, which isn't calculated. Correlations that make electrons heavier are left out."], "values": {"plasma_frequency_eV": 4.39, "rms_fermi_velocity_1e5_m_per_s": 5.14, "resistivity_times_mean_free_path_1e-16_ohm_m2": 14.0, "lowest_plasma_frequency_eV": 3.93, "highest_plasma_frequency_eV": 4.9, "resistivity_times_mean_free_path_along_best_axis_1e-16_ohm_m2": 12.0, "resistivity_times_mean_free_path_along_worst_axis_1e-16_ohm_m2": 16.6}, "structure": {"cell": {"a": 13.278, "b": 4.352, "c": 5.146, "beta": 111.58}, "sites": [["Mg", "2a", 0, 0, 0], ["Pd", "4i", 0.1188, 0, 0.5547], ["Pd", "4i", 0.224, 0, 0.1602], ["Pd", "4i", 0.4444, 0, 0.2016], ["As", "4i", 0.3537, 0, 0.6783]], "relaxed_in": "r²SCAN", "starting_structure": "a calculated one from the Alexandria database"}, "ground_state": {"method": "r²SCAN", "program": "dft", "energy_above_hull_meV_per_atom": 110, "magnetic_order": "none"}, "notes_on_the_results": {"notes": ["The plasma frequency is 4.90 eV along b, 4.29 at 9° from the normal to the ab plane and 3.93 at 9° from a, with a root mean square of 4.39. On their own k-mesh, these sums have 0.43 states per eV and atom at the Fermi level.", "The resistivity times λ is 12.0 × 10⁻¹⁶ Ω m² along b, 14.1 at 8° from the normal to the ab plane and 16.6 at 8° from a, with a harmonic mean of 14.0."]}, "run_times": {"this_property": ["r²SCAN single point with band energies, 5 runs (9 atoms, 320 k-points): from 12 s (bands at 164 k-points) to 33 s (bands at 1,152 k-points) on 16 vCPUs (Intel Xeon), summing to 2.3 min.", "BoltzTraP2, band interpolation and Boltzmann transport, 3 runs (9 atoms, 6 bands): from 4 s (164 irreducible k-points) to 7 s (1,152 irreducible k-points) on 4 vCPUs (AMD EPYC), summing to 16 s.", "Together these used 37 vCPU-minutes."]}}